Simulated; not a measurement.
{"formula": "Ti4CrFe3", "space_group": "P4/mmm", "property": "plasma frequency and Fermi velocity", "method": {"name": "r²SCAN", "program": "The DFT code and BoltzTraP2 26.3.1", "known_error": "In our tests on 28 metals, its plasma frequencies missed the measured ones by 13% in the median and were mostly too high, most of all in the magnets Fe and FeSn, at 1.7 and 2.6 times the measured."}, "notes": ["BoltzTraP2 interpolated the bands from 1728 irreducible k-points. The sums over the Fermi surface are at 300 K, without spin–orbit coupling. The plasma frequency is Drude's, unscreened. All electrons are taken to have one mean free path λ, which isn't calculated. Correlations that make electrons heavier are left out.", "These are the figures of the magnetic order that is given, and can change much with that order.", "The remaining notes are on the crystal's structure and ground state.", "r²SCAN puts the magnetic metals Cr, Fe and Co too low in energy beside many of their compounds, so one that has been made can seem unstable, most of all where that element is among its competing phases.", "r²SCAN can give a metal moments that are too large, or that the real one lacks, and can choose the wrong order."], "structure": {"cell": {"a": 2.956, "c": 12.007}, "sites": [["Ti", "2g", 0, 0, 0.1335], ["Ti", "2g", 0, 0, 0.3777], ["Cr", "1c", 0.5, 0.5, 0], ["Fe", "1d", 0.5, 0.5, 0.5], ["Fe", "2h", 0.5, 0.5, 0.2567]], "relaxed_in": "r²SCAN", "starting_structure": "a calculated one from the Alexandria database"}, "values": {"plasma_frequency_eV": 3.33, "rms_fermi_velocity_1e5_m_per_s": 3.23, "resistivity_times_mean_free_path_1e-16_ohm_m2": 17.0, "lowest_plasma_frequency_eV": 2.28, "highest_plasma_frequency_eV": 3.74, "resistivity_times_mean_free_path_along_best_axis_1e-16_ohm_m2": 13.1, "resistivity_times_mean_free_path_along_worst_axis_1e-16_ohm_m2": 42.6}, "ground_state": {"method": "r²SCAN", "program": "dft", "energy_above_hull_meV_per_atom": 34, "magnetic_order": "antiferromagnetic"}, "notes_on_the_results": {"notes": ["The plasma frequency is 3.74 eV in the ab plane and 2.28 along c, with a root mean square of 3.33. On their own k-mesh, these sums have 0.53 states per eV and atom at the Fermi level.", "The resistivity times λ is 13.1 × 10⁻¹⁶ Ω m² in the ab plane and 42.6 along c, with a harmonic mean of 17.0."]}, "run_times": {"this_property": ["r²SCAN single point with band energies, 13 runs (16 atoms, 576 k-points, spin-polarised): from 44 s (bands at 56 k-points) to 91 s (bands at 320 k-points) on 16 vCPUs, summing to 15 min.", "BoltzTraP2, band interpolation and Boltzmann transport, 5 runs (16 atoms): from 7 s (18 bands, 56 irreducible k-points) to 37 s (22 bands, 1,728 irreducible k-points) on 4 vCPUs (AMD EPYC), summing to 73 s.", "Together these used 4.1 vCPU-hours."]}}